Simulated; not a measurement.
{"formula": "Ni4Ir3Zn", "space_group": "C2/m", "property": "relaxed structure and formation energy", "method": {"name": "r²SCAN", "program": "dft", "known_error": "On magnetic metals in our tests, it missed measured formation enthalpies by 0.08 eV per atom and volumes by 2% on average. Its competing phases and elements may have used any of our builds. Put on one zero, their energies agreed within 0.13 meV per atom in nine of ten, but about one magnetic run in fifty ended in another state."}, "notes": ["A learned potential took the relaxation's first steps, and DFT finished it. No distortion of lower symmetry was looked for, except any that an order of spins or orbitals brings, so the crystal may be unstable against one.", "The values with spin–orbit coupling rest on a further run, with no atom moved and the spins started along c. All the others leave it out.", "The hull is built from a list of measured and predicted phases of these elements, in the same method. Most of those were relaxed by a learned potential and then loosely by DFT, which in a few left the potential's cell as it was.", "In our tests the cohesive energies of 22 transition metals missed by 0.4 eV per atom on average, and a compound carries its elements' errors in proportion.", "The states at the Fermi level are averaged over about 0.1 eV.", "A label such as Ni1 counts that element's sites, in the structure's order.", "The formation energy is relative to ferromagnetic fcc Ni, fcc Ir and hcp Zn.", "Our list of phases has no other structure of this formula, so none was compared.", "r²SCAN can give a metal moments that are too large, or that the real one lacks, and can choose the wrong order."], "caution": "Some of these results are doubtful; see the notes after them.", "values": {"formation_energy_eV_per_atom": -0.03, "energy_above_hull_meV_per_atom": 49, "cohesive_energy_eV_per_atom": 5.21, "band_gap_eV": 0.0, "states_at_fermi_level_per_eV_per_atom": 0.88, "unenhanced_sommerfeld_coefficient_mJ_per_K2_per_mol_of_atoms": 2.08, "density_g_per_cm3": 14.63, "volume_Å3_per_atom": 12.44, "magnetic_order": "ferromagnetic", "kind_of_order_is_decided_in_this_method": false, "net_moment_μB_per_formula_unit": 3.37, "formation_energy_with_spin_orbit_eV_per_atom": -0.039, "band_gap_with_spin_orbit_eV": 0.0, "states_at_fermi_level_with_spin_orbit_per_eV_per_atom": 0.92, "dimensions_of_bonding": 3, "is_polar": false, "nearest_neighbours_Å": {"Ni–Ir": 2.51, "Ni–Ni": 2.52, "Ir–Zn": 2.58}, "neighbours": {"Ni1": "5 Ni (1 at 2.52, 2 at 2.53 and 2 at 2.66 Å), 5 Ir (2 at 2.57, 2 at 2.58 and 1 at 2.66 Å) and 2 Zn at 2.66 Å [cuboctahedron]", "Ni2": "3 Ir (1 at 2.51 and 2 at 2.56 Å) and 9 Ni at 2.52 to 2.66 Å [cuboctahedron]", "Ir1": "4 Zn at 2.58 Å, 6 Ir (2 at 2.66 and 4 at 2.67 Å) and 2 Ni at 2.66 Å [cuboctahedron]", "Ir2": "7 Ni at 2.51 to 2.58 Å, 4 Ir (2 at 2.66 and 2 at 2.67 Å) and 1 Zn at 2.67 Å [cuboctahedron]", "Zn": "6 Ir (4 at 2.58 and 2 at 2.67 Å), 2 Zn at 2.66 Å and 4 Ni at 2.66 Å [cuboctahedron]"}, "lowest_mixture_of_other_formulas": [{"formula": "NiIr", "space_group": "I4_1/amd", "share_of_atoms": 0.75, "formation_energy_eV_per_atom": -0.021, "structure_is_from": "Alexandria"}, {"formula": "NiZn", "space_group": "P4/mmm", "share_of_atoms": 0.25, "formation_energy_eV_per_atom": -0.254, "structure_is_from": "the Materials Project"}], "energy_above_that_mixture_meV_per_atom": 49}, "structure": {"cell": {"a": 17.033, "b": 2.656, "c": 4.413, "beta": 94.62}, "sites": [["Ni", "4i", 0.1296, 0, 0.3802], ["Ni", "4i", 0.2511, 0, 0.7442], ["Ir", "2a", 0, 0, 0], ["Ir", "4i", 0.3699, 0, 0.1198], ["Zn", "2d", 0, 0.5, 0.5]], "relaxed_in": "r²SCAN", "before_relaxation": {"source": "a calculated one from the Alexandria database", "space_group": "C2/m", "cell": {"a": 17.131, "b": 2.687, "c": 4.456, "beta": 94.66}, "sites": [["Ni", "4i", 0.1291, 0, 0.3796], ["Ni", "4i", 0.2506, 0, 0.747], ["Ir", "2a", 0, 0, 0], ["Ir", "4i", 0.3704, 0, 0.1199], ["Zn", "2d", 0, 0.5, 0.5]]}}, "notes_on_the_results": {"notes": ["The magnetic order is undecided, since the lowest states are too close to rank with confidence."]}, "run_times": {"relaxation_and_ground_state": ["The learned potential PET-OMat, first guess at the structure, which DFT may not use (8 atoms): 8 s on 4 vCPUs (Intel Xeon).", "r²SCAN single point, 2 runs (8 atoms): 19 s (100 k-points, spin-polarised) and 21 s (450 k-points, light settings) on 4 vCPUs (Intel Xeon).", "r²SCAN single point, 39 runs (spin-polarised): from 12 s (8 atoms, 450 k-points, light settings) to 2.4 min (16 atoms, 480 k-points) on 16 vCPUs (Intel Xeon), summing to 34 min.", "r²SCAN relaxation, 3 runs (spin-polarised): from 29 s (8 atoms, 392 k-points, 5 steps) to 2.7 min (16 atoms, 480 k-points, 4 steps) on 16 vCPUs (Intel Xeon), summing to 5.4 min.", "r²SCAN single point, 3 runs (16 atoms, spin-polarised, light settings): from 3.7 min to 4.6 min (both of those: 280 k-points) on 16 vCPUs (Intel Xeon), summing to 13 min.", "r²SCAN single point (16 atoms, 280 k-points, spin-polarised, light settings): 4.9 min on 32 vCPUs (Intel Xeon).", "r²SCAN single point with band energies (8 atoms, 960 k-points, bands at 590 k-points, spin-polarised): 62 s on 16 vCPUs (Intel Xeon).", "r²SCAN single point with density of states (8 atoms, 225 k-points, 1,800-point k-mesh for the density of states, spin-polarised): 42 s on 16 vCPUs (Intel Xeon).", "r²SCAN+SOC single point with density of states (8 atoms, 225 k-points, 1,800-point k-mesh for the density of states): 1.8 min on 16 vCPUs (Intel Xeon).", "Together these used 17 vCPU-hours."]}}